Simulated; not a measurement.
{"formula": "Nb2VO6", "space_group": "P4_2/mnm", "property": "orbital make-up of the electronic states", "method": {"name": "r²SCAN+U (U = 1 eV on V), with Löwdin's projections of the states", "program": "our DFT code", "known_error": "In our tests on eleven compounds of Cr to Ni, VASP's U, which acts on other orbitals than our DFT code's, gave the d states 1 to 9 points more of the valence edge, in one made the lowest empty state another band's, and moved the d states' centre up by up to 0.4 eV and the anion's p down by up to 0.6 in the five where those were compared, while another choice of orbitals often changes a share by 10 to 60% of itself."}, "notes": ["Our DFT code projects the states on free atoms' orbitals, made orthogonal by Löwdin's method, and our own script averages over energy, so counts and shares are approximate.", "A shell's centre is the mean energy of the middle 80% of its filled states, over all its element's atoms, and its marks are the means around their 10% and 90% points. Its count includes its share of the bonds, so a formally empty shell has one too.", "What a shell has below the lowest energy that is counted, as in the 2s bands of N, O and F, is left out, so its count can be short.", "Energies are from the valence-band top, and states are counted down to −12 eV. A shell may have gaps between its marks, so its centre is a mean and needn't be a level. Weight in a distant band can pull a mark far out, and the centre too.", "The U lowers the filled states of the shell that it acts on and raises the empty ones, so these figures depend on its size.", "The shares of the highest filled and the lowest empty state are means over any states that are degenerate with them. Those within 0.3 eV can differ, since a flatter band nearby can outweigh that state.", "The rest of the states lies in shells that aren't named, such as most elements' outer s, or in no orbital, as between the atoms. Most metals' empty p shells aren't projected on, so their neighbours' counts and shares take in part of that weight.", "The remaining notes are on the crystal's structure and ground state.", "In our tests on oxides, the gap in r²SCAN with a U missed measured ones by 0.5 eV on average, and was about as often too wide as too narrow.", "r²SCAN+U can choose the wrong magnetic order, or give one to a crystal that really has none."], "caution": "The crystal's structure or ground state is in some doubt; see the notes after the results.", "values": {"filled_shells": {"Nb 4d": {"electrons_per_atom": 2.5, "centre_eV": -6.31, "lower_mark_eV": -7.7, "upper_mark_eV": -3.0}, "V 3d": {"electrons_per_atom": 3.3, "centre_eV": -1.42, "lower_mark_eV": -6.0, "upper_mark_eV": -0.1}, "O 2p": {"electrons_per_atom": 4.9, "centre_eV": -5.09, "lower_mark_eV": -7.3, "upper_mark_eV": -3.4}}, "shares_within_0.3_eV_of_the_valence_band_top_percent": {"V 3d": 79, "Nb 4d": 10, "O 2p": 10, "the rest": 1}, "shares_within_0.3_eV_of_the_conduction_band_bottom_percent": {"Nb 4d": 83, "V 3d": 8, "O 2p": 8, "the rest": 1}, "shares_of_the_highest_filled_state_percent": {"V 3d": 80, "O 2p": 13, "Nb 4d": 7, "the rest": 1}, "shares_of_the_lowest_empty_state_percent": {"Nb 4d": 86, "V 3d": 8, "O 2p": 5, "the rest": 1}}, "structure": {"cell": {"a": 4.778, "c": 9.104}, "sites": [["Nb", "4e", 0, 0, 0.3302], ["V", "2a", 0, 0, 0], ["O", "4f", 0.3111, 0.3111, 0], ["O", "8j", 0.2966, 0.2966, 0.3259]], "relaxed_in": "r²SCAN+U (U = 1 eV on V)", "starting_structure": "a guess, made by putting other elements into another crystal's structure, and relaxing or resizing it with learned potentials"}, "ground_state": {"method": "r²SCAN+U", "program": "our DFT code", "energy_above_hull_meV_per_atom": 0, "magnetic_order": "antiferromagnetic"}, "notes_on_the_results": {"notes": ["The remaining notes are on the crystal's structure and ground state.", "The electrons with a U may settle in several states, and this is the lowest that a search found in this cell."]}, "run_times": {"this_property": ["Our DFT code, r²SCAN+U single point with density of states (36 atoms, 72 k-points, 432-point k-mesh for the density of states, spin-polarised): 3.5 min on 16 vCPUs (AMD EPYC)."]}}